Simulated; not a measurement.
{"formula": "SrSnBi", "space_group": "Cm", "property": "orbital make-up of the electronic states", "method": {"name": "r²SCAN+rVV10, with Löwdin's projections of the states", "program": "our DFT code", "known_error": "In our tests on 61 crystals, our DFT code and VASP agreed within 0.05 eV on a centre and 1 point on a share nine times in ten, but another choice of orbitals often changes a share by 10 to 60% of itself, and typically moves a centre by 0.1 eV, or by 0.3 for an early metal's d and 0.7 for a metal's p."}, "notes": ["Our DFT code projects the states on free atoms' orbitals, made orthogonal by Löwdin's method, and our own script averages over energy, so counts and shares are approximate.", "A shell's centre is the mean energy of the middle 80% of its filled states, over all its element's atoms, and its marks are the means around their 10% and 90% points. Its count includes its share of the bonds, so a formally empty shell has one too.", "Energies are from the Fermi level, and states are counted down to −17 eV. A shell may have gaps between its marks, so its centre is a mean and needn't be a level. Weight in a distant band can pull a mark far out, and the centre too.", "Densities of states are of both spins, and are converged to about 5%, except beside narrow peaks and in dips. Those at the Fermi level are averaged over about 0.1 eV, so beside a steep edge they take in its tail.", "The rest of the states lies in shells that aren't named, such as most elements' outer s, or in no orbital, as between the atoms. Most metals' empty p shells aren't projected on, so their neighbours' counts and shares take in part of that weight.", "The empty d shell of Sr is projected on for the shares, and not for the counts.", "The d shell of Sr is wide enough to take in part of the neighbours' states, so its weight at the Fermi level can be too high.", "These states are calculated without spin–orbit coupling, which would split Bi 6p and Sn 5p."], "structure": {"cell": {"a": 12.117, "b": 4.622, "c": 7.397, "beta": 104.38}, "sites": [["Sr", "2a", 0, 0, 0], ["Sr", "2a", 0.2713, 0, 0.5319], ["Sn", "2a", 0.2994, 0, 0.0104], ["Sn", "2a", 0.7222, 0, 0.1853], ["Bi", "2a", 0.6147, 0, 0.7339], ["Bi", "2a", 0.9739, 0, 0.47]], "relaxed_in": "r²SCAN+rVV10", "starting_structure": "a calculated one from the Alexandria database"}, "values": {"filled_shells": {"Sn 5s": {"electrons_per_atom": 1.6, "centre_eV": -7.23, "lower_mark_eV": -9.5, "upper_mark_eV": -3.3}, "Sn 5p": {"electrons_per_atom": 3.0, "centre_eV": -2.52, "lower_mark_eV": null, "upper_mark_eV": -0.8}, "Bi 6s": {"electrons_per_atom": 1.9, "centre_eV": -10.85, "lower_mark_eV": -12.1, "upper_mark_eV": -6.5}, "Bi 6p": {"electrons_per_atom": 3.7, "centre_eV": -2.37, "lower_mark_eV": -4.9, "upper_mark_eV": -0.8}}, "states_at_the_fermi_level_per_eV_per_atom": 0.23, "mean_states_per_eV_per_atom_in_ranges_from_the_fermi_level": {"−1.5 to 0 eV": 0.48, "−0.3 to 0 eV": 0.17, "0 to 0.3 eV": 0.28, "0 to 1.5 eV": 0.47}, "shares_at_the_fermi_level_percent": {"Sn 5p": 40, "Bi 6p": 32, "Sr 4d": 21, "Bi 6s": 2, "Sn 5s": 2, "the rest": 4}, "states_at_the_fermi_level_per_eV_per_atom_of_its_element": {"Sr 4d": 0.14, "Sn 5s": 0.012, "Sn 5p": 0.28, "Bi 6s": 0.016, "Bi 6p": 0.22}}, "ground_state": {"method": "r²SCAN+rVV10", "program": "our DFT code", "energy_above_hull_meV_per_atom": 65, "magnetic_order": "none"}, "notes_on_the_results": {"notes": ["Part of Sn 5p lies far down, among the s bands, which pull its lower mark down to −6.5 eV, so that isn't given as a value.", "Within 1.5 eV of the Fermi level the density of states, per eV and atom and averaged over about 0.1 eV, is highest (0.85) at +1.45 eV. Within 1.5 eV of the Fermi level it is lowest (0.16) at −0.15 eV.", "The remaining notes are on the crystal's structure and ground state.", "The crystal's relaxation began in space group P1 with 6 atoms in the primitive cell, and ended within 0.03 Å of the higher symmetry of space group Cm."]}, "run_times": {"this_property": ["Our DFT code, r²SCAN+rVV10 single point with density of states, 2 runs (6 atoms, 240 k-points, 1,485-point k-mesh for the density of states): 71 to 73 s each on 16 vCPUs (AMD EPYC).", "Of these, the runs added for the analysis of the shells (methods run: r²SCAN+rVV10) used 19 vCPU-minutes.", "Of these, the runs added for the analysis of the Fermi level (methods run: r²SCAN+rVV10) used 19 vCPU-minutes.", "A calculation may also rest on runs that weren't added for it."]}}